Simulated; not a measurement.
{"formula": "Ag2BeSiTe4", "space_group": "I-4", "property": "surface energy and band edges", "of": {"face": "(1 0 3)", "terminations": ["half a plane of Te, with Si at 0.57 Å beneath it as cut", "half a plane of Te, with Ag at 0.24 Å beneath it as cut"]}, "method": {"name": "r²SCAN+rVV10 on a slab", "program": "dft"}, "notes": ["The cut leaves half of one plane on each side, and a face that ends in a whole plane can have very different values.", "The cut breaks 4.4 Ag–Te (2.76 to 2.78 Å), 2.2 Be–Te (2.44 Å) and 2.2 Si–Te (2.54 Å) bonds per nm², for the two new faces together.", "The slab's two sides differ, so its energy and stress are their means, and any pair of numbers is in the order of the terminations.", "The slab is bare and stoichiometric. A learned potential (PET-OMat) chose its cut.", "The values leave out spin–orbit coupling.", "The remaining notes are on the crystal's structure and ground state.", "r²SCAN+rVV10 puts Cu's and Ag's filled d levels too high, so such a compound's gap is typically 0.6 to 1.1 eV too narrow, and can close.", "With spin–orbit coupling a gap in r²SCAN+rVV10 is usually too narrow, so it needn't be nearer the real one than the gap without."], "caution": "Some of these results are doubtful; see the notes after them.", "values": {"mean_surface_energy_J_per_m2": null, "ionisation_energy_eV": null, "electron_affinity_eV": null}, "structure": {"cell": {"a": 6.231, "c": 11.378}, "sites": [["Ag", "2a", 0, 0, 0], ["Ag", "2c", 0, 0.5, 0.25], ["Be", "2b", 0, 0, 0.5], ["Si", "2d", 0, 0.5, 0.75], ["Te", "8g", 0.2119, 0.2455, 0.6205]], "relaxed_in": "r²SCAN+rVV10", "starting_structure": "a calculated one from the Alexandria database", "slab": {"atoms": 96, "thickness_A": 19.4, "surface_cell": {"a": 11.38, "b": 12.46, "gamma": 74.1}}}, "ground_state": {"method": "r²SCAN+rVV10", "program": "dft", "energy_above_hull_meV_per_atom": 4, "magnetic_order": "none"}, "notes_on_the_results": {"notes": ["As cut, the slab has an electric field inside, from a polar cut or from charge that passes between its sides, and it wasn't relaxed. Another termination of this face needn't have one. Such a field tilts a slab's levels, and makes its energy depend on its thickness. So its figures are unreliable, and none is given as a value."], "on_the_method": {"known_error": "None applies, since it gives no value."}}, "run_times": {"this_property": ["The learned potential PET-OMat, first guess at the structure, which DFT may not use (8 atoms): 11 s on 4 vCPUs (AMD EPYC).", "The learned potential PET-OMat, screening and relaxations of candidate slabs, 4 runs (at most 128 atoms): from 78 s (1 face) to 6.8 min (14 faces) on 16 vCPUs (AMD EPYC), summing to 11 min.", "r²SCAN+rVV10 single point, 33 runs: from 11 s (16 atoms, 30 k-points) to 6.6 min (64 atoms, 45 k-points, cell with vacuum) on 16 vCPUs (AMD EPYC), summing to 46 min.", "r²SCAN+rVV10 single point, 5 runs: from 11 s (8 atoms, 54 k-points) to 28 s (8 atoms, 165 k-points) on 4 vCPUs (AMD EPYC), summing to 93 s.", "r²SCAN+rVV10 relaxation in a fixed cell, 9 runs (cell with vacuum): from 41 s (32 atoms, 6 k-points, 7 steps) to 2.9 min (40 atoms, 36 k-points, 7 steps) on 16 vCPUs (AMD EPYC), summing to 14 min.", "HSE06 single point with band energies (8 atoms, 75 k-points, bands at 4 k-points): 41 s on 16 vCPUs (AMD EPYC).", "r²SCAN+rVV10 single point with band energies, 2 runs (8 atoms, bands at 1 k-point): 8 s (75 k-points) and 9 s (32 k-points) on 4 vCPUs (AMD EPYC).", "r²SCAN+rVV10 single point with band energies, 3 runs (cell with vacuum): from 1.9 min (48 atoms, 15 k-points, bands at 17 k-points) to 3.6 min (80 atoms, 6 k-points, bands at 14 k-points) on 16 vCPUs (AMD EPYC), summing to 8.0 min.", "HSE06 single point, 3 runs (cell with vacuum): from 10 min (24 atoms, 9 k-points) to 18 min (32 atoms, 6 k-points) on 16 vCPUs (AMD EPYC), summing to 42 min.", "HSE06 single point (48 atoms, 4 k-points, cell with vacuum): 28 min on 32 vCPUs (AMD EPYC).", "Together these used 48 vCPU-hours.", "These runs were for 7 cuts of its faces together."]}}